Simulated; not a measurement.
{"formula": "La2NTeF", "space_group": "I-4m2", "property": "electronic permittivity and Born charges", "method": {"name": "HSE06 perturbation theory, with the ions held, on the structure from r²SCAN", "program": "dft", "known_error": "In our tests of HSE06 on 19 crystals without moments, the electronic permittivity was typically 2% from the measured one, and at worst 35% too low."}, "notes": ["The indices and the reflectance, at normal incidence, hold well below the gap and above the vibrations, and the polarisability is by Clausius and Mossotti's relation. A single permittivity is a mean over directions, and the single index and the reflectance follow from the mean electronic permittivity. The principal indices are listed lowest first, and the birefringence is their spread.", "Tensors have x along a and y in the plane of a and b, and a Born tensor is that of the atom at its site's listed position, with a row for each direction of the field.", "The structure's stability wasn't tested in HSE06.", "The values leave out spin–orbit coupling.", "The remaining notes are on the crystal's structure and ground state.", "The gap in r²SCAN is typically 20 to 30% too narrow, by our tests.", "With spin–orbit coupling a gap in r²SCAN is usually too narrow, so it needn't be nearer the real one than the gap without."], "structure": {"cell": {"a": 4.139, "c": 13.339}, "sites": [["La", "4e", 0, 0, 0.3449], ["N", "2c", 0, 0.5, 0.25], ["Te", "2a", 0, 0, 0], ["F", "2d", 0, 0.5, 0.75]], "relaxed_in": "r²SCAN", "starting_structure": "a calculated one from the Alexandria database"}, "values": {"electronic_permittivity": 6.62, "refractive_index": 2.57, "principal_refractive_indices": [2.476, 2.619, 2.619], "birefringence": 0.143, "reflectance_below_the_gap": 0.194, "electronic_polarisability_Å3_per_formula_unit": 17.8, "electronic_permittivity_tensor": [[6.86, 0, 0], [0, 6.86, 0], [0, 0, 6.13]], "born_charges_e": [{"site": "La", "mean": 4.24, "tensor": [[3.18, 0, 0], [0, 5.65, 0], [0, 0, 3.87]]}, {"site": "N", "mean": -4.06, "tensor": [[-4.11, 0, 0], [0, -4.11, 0], [0, 0, -3.98]]}, {"site": "Te", "mean": -2.6, "tensor": [[-2.83, 0, 0], [0, -2.83, 0], [0, 0, -2.12]]}, {"site": "F", "mean": -1.81, "tensor": [[-1.9, 0, 0], [0, -1.9, 0], [0, 0, -1.65]]}]}, "ground_state": {"method": "r²SCAN", "program": "dft", "energy_above_hull_meV_per_atom": 79, "magnetic_order": "none"}, "notes_on_the_results": {"notes": ["The remaining notes are on the crystal's structure and ground state.", "The crystal lies 79 meV per atom above another structure of this formula, one from our own calculations in space group Cmme."]}, "run_times": {"this_property": ["HSE06 single point (5 atoms, 36 k-points): 9 s on 16 vCPUs (Intel Xeon).", "HSE06 DFPT permittivity and Born charges with their ground state (5 atoms, 36 k-points, further k-points of its own for the field's response): 41 s on 16 vCPUs (Intel Xeon).", "Together these used 13 vCPU-minutes."]}}